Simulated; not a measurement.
{"material": "Nb₆C₅ on Ge(111)", "family": "metallic compounds on silicon and germanium", "design": {"semiconductor": "Ge", "face": "(111)", "contact": "Nb6C5"}, "name": "Nb₆C₅ on Ge(111)", "semiconductor": "Ge", "semiconductor_face": "(111)", "contact": "Nb6C5", "contact_structure": "relaxed from COD 1536531", "contact_space_group": "C2/m", "spin": "none, so any magnetic order is left out", "terminating_element": null, "segregated_element": null, "method": "Periodic cells of alternating semiconductor and contact, each with two interfaces and its own orientation of the contact, which takes the strain. The learned potential PET-MAD chose each cell's endings and arrangement. Our DFT code then relaxed all but the semiconductor's middle in r²SCAN (PAW, 480 eV). A barrier joins r²SCAN's Fermi level to the bulk's HSE06 band edges through the electrostatic potential in that middle, with spin–orbit coupling in the valence edge. It and the interface energy are means of the cell's two interfaces. The interface energy is against the bulk semiconductor and the strained contact, whose strain energy is the learned potential's, at the chemical potentials given, which are in the middle of any range that is left free, and against the pure element for any added atoms. That with no reservoir has each cell at the potentials that favour it least, of those that the two crystals allow. A relaxation has settled once its forces are under 0.12 eV/Å and the next step promises under 0.03 eV, or once they are under 0.35 eV/Å and two steps have gained under 0.03 eV.", "check_against_measurements": {"summary": "This method failed its comparison with measurements on such contacts. Against published barriers of 12 compound contacts on Si and Ge, half of them sputtered nitrides and most with one reading, it was 0.30 eV off (root mean square). The difference between two contacts was 0.36 eV off, which is worse than the 0.26 eV of predicting none, and had the right sign in only 7 of 18 pairs that differ by 0.2 eV or more. Three of the nitrides, including the worst miss, had an amorphous layer at the interface, which the calculation lacks, but it fails without them too. SiGe and interface energies are unchecked. So these values are this method's, and aren't known to be a real contact's.", "properties": {}}, "known_limit": "In the comparison with measurements, six of the seven contacts on Ge whose electron barriers were calculated under 0.35 eV measure 0.49 to 0.60 eV. So a low calculated electron barrier on Ge, or a high one for holes, is probably not a real contact's.", "notes": ["every interface is clean and at 0 K; the search lets the outer 3 to 4 Å of each crystal mix, which for a reactive metal can take up most or all of the contact, as that may be only 11 Å thick", "the search is short and can miss the lowest arrangement, and the barriers have no image lowering or band bending", "the k-mesh is shifted to leave out the zone's centre, so states at a band's very edge aren't sampled; a negative barrier means that the Fermi level lies in the band, and its size is rough", "VASP supplied the band edges' small steps from the k-mesh to the true extrema, and the spin–orbit shift"], "caution": "Some of these results are doubtful; see the notes after them.", "electron_barrier_eV": 0.4, "hole_barrier_eV": 0.26, "hse06_band_gap_eV": 0.65, "interface_energy_J_per_m2": 0.94, "interface_energy_with_no_reservoir_J_per_m2": 1.58, "values_are": "means over the cells", "cells_without_a_result": 0, "barrier_standard_error_eV": 0.08, "barrier_standard_error_is": "from the 0.14 eV by which such a contact's cells usually scatter", "chemical_potentials_against_the_elements_eV": {"Ge": 0.0, "Nb": -0.69, "C": -0.83}, "cells": [{"contact_face": "(001)", "contact_strains_percent": [-3.1, -3.3], "area_angstrom2": 97.6, "formula": "C52Ge104Nb74", "electron_barrier_eV": 0.27, "hole_barrier_eV": 0.38, "interface_energy_J_per_m2": 0.76, "depth_of_the_deepest_atom_whose_bonding_differs_from_the_bulks_angstrom": 4.1, "k_mesh": [4, 4, 1], "largest_force_eV_per_angstrom": 0.063, "relaxation_settled": true, "thickest_mixed_layer_angstrom": 0.8, "contact_atoms": 126, "contact_atoms_over_3.6_angstrom_from_the_semiconductors": 96, "structure_from_the_learned_potential": {"lattice_angstrom": [[-2.007, 10.427, 0.0], [-8.027, -6.951, 0.0], [-3.192, -4.319, 39.376]], "species": ["Nb", "Nb", "Nb", "Nb", "Nb", "Nb", "Nb", "Nb", "Nb", "Nb", "Nb", "Nb", "C", "C", "C", "C", "C", "C", "C", "C", "C", "C", "C", "C", "Nb", "Nb", "Nb", "Nb", "Nb", "Nb", "Nb", "Nb", "Nb", "Nb", "Nb", "Nb", "Ge", "Ge", "Ge", "Ge", "Ge", "Ge", "Ge", "Ge", "Ge", "Ge", "Nb", "Ge", "Ge", "Ge", "Ge", "Ge", "Ge", "Ge", "Ge", "Ge", "Ge", "Ge", "Ge", "Ge", "Ge", "Ge", "Ge", "Ge", "Ge", "Ge", "Ge", "Ge", "Ge", "Ge", "Ge", "Ge", "Ge", "Ge", "Ge", "Ge", "Ge", "Ge", "Ge", "Ge", "Ge", "Ge", "Ge", "Ge", "Ge", "Ge", "Ge", "Ge", "Ge", "Ge", "Ge", "Ge", "Ge", "Ge", "Ge", "Ge", "Ge", "Ge", "Ge", "Ge", "Ge", "Ge", "Ge", "Ge", "Ge", "Ge", "Ge", "Ge", "Ge", "Ge", "Ge", "Ge", "Ge", "Ge", "Ge", "Ge", "Ge", "Ge", "Ge", "Ge", "Ge", "Ge", "Ge", "Ge", "Ge", "Ge", "Ge", "Ge", "Ge", "Ge", "Ge", "Nb", "Ge", "Ge", "Ge", "Ge", "Ge", "Ge", "Ge", "Ge", "Ge", "Ge", "Nb", "Nb", "Nb", "Nb", "Nb", "Nb", "Nb", "Nb", "Nb", "Nb", "Nb", "Nb", "C", "C", "C", "C", "C", "C", "C", "C", "C", "C", "C", "C", "Nb", "Nb", "Nb", "Nb", "Nb", "Nb", "Nb", "Nb", "Nb", "Nb", "Nb", "Nb", "C", "C", "C", "C", "C", "C", "C", "C", "Nb", "Nb", "Nb", "Nb", "Nb", "Nb", "Nb", "Nb", "Nb", "Nb", "Nb", "Nb", "C", "C", "C", "C", "C", "C", "C", "C", "C", "C", "C", "C", "Nb", "Nb", "Nb", "Nb", "Nb", "Nb", "Nb", "Nb", "Nb", "Nb", "Nb", "Nb", "C", "C", "C", "C", "C", "C", "C", "C"], "cartesian_positions_angstrom": [[-2.9, 5.912, -15.713], [-2.005, 8.799, -15.713], [-6.033, 5.303, -15.723], [-3.983, 3.094, -15.716], [-2.986, -2.122, -15.706], [-7.007, -5.576, -15.705], [-1.904, 0.699, -15.691], [-5.934, -2.78, -15.688], [-6.91, 2.422, -15.703], [-1.01, 3.585, -15.679], [-7.991, -0.384, -15.682], [-5.038, 0.07, -15.678], [-3.28, 7.719, -14.417], [-4.312, 4.746, -14.414], [-0.316, 0.156, -14.402], [-7.322, 4.19, -14.419], [-2.269, 2.463, -14.383], [-3.309, -0.488, -14.392], [-4.319, -3.331, -14.393], [-8.296, 1.294, -14.388], [-1.316, 5.365, -14.357], [-7.337, -3.921, -14.362], [-5.327, 1.875, -14.379], [-6.307, -1.038, -14.343], [-3.647, 1.294, -13.27], [-4.598, 6.511, -13.242], [-1.632, 7.108, -13.188], [-5.635, -4.514, -13.192], [-8.664, 3.06, -13.199], [-2.673, 4.169, -13.131], [-1.639, -1.0, -13.098], [-7.659, -2.172, -13.094], [-5.677, 3.633, -13.127], [-0.603, 1.878, -13.071], [-4.643, -1.622, -13.079], [-6.656, 0.713, -13.082], [-5.783, 5.633, -11.121], [-0.331, 0.05, -11.062], [-6.168, -3.09, -11.042], [-4.324, 0.084, -11.03], [-2.714, 5.957, -11.03], [-7.084, 2.278, -11.086], [-8.159, -0.367, -11.027], [-1.23, 3.516, -10.994], [-2.732, -2.284, -11.024], [-4.12, 2.768, -11.029], [-7.954, 4.564, -10.449], [-3.926, 6.968, -8.832], [-1.928, 3.477, -8.616], [-5.805, 3.39, -8.958], [-2.055, 10.41, -8.62], [-6.024, -3.411, -8.604], [-4.052, -0.029, -8.57], [-7.999, -0.031, -8.587], [-3.969, 4.662, -7.816], [-7.986, 4.61, -7.803], [-1.991, 8.095, -7.806], [-2.029, 1.166, -7.797], [-3.948, -2.358, -7.781], [-6.018, 1.195, -7.781], [-8.014, -2.313, -7.718], [-8.027, -2.317, -5.325], [-2.007, 8.11, -5.325], [-6.02, 1.158, -5.325], [-8.027, 4.634, -5.325], [-2.007, 1.158, -5.325], [-4.013, 4.634, -5.325], [-4.013, -2.317, -5.325], [-6.02, -1.158, -4.506], [-8.027, 2.317, -4.506], [-4.013, 2.317, -4.506], [-6.02, 5.793, -4.506], [-8.027, -4.634, -4.506], [-2.007, 5.793, -4.506], [-2.007, -1.158, -4.506], [-6.02, -1.158, -2.048], [-8.027, 2.317, -2.048], [-4.013, 2.317, -2.048], [-6.02, 5.793, -2.048], [-8.027, -4.634, -2.048], [-2.007, 5.793, -2.048], [-2.007, -1.158, -2.048], [-4.013, 0.0, -1.229], [-6.02, 3.476, -1.229], [-2.007, 3.476, -1.229], [-4.013, 6.951, -1.229], [-6.02, -3.476, -1.229], [-8.027, 0.0, -1.229], [-2.007, 10.427, -1.229], [-4.013, 0.0, 1.229], [-6.02, 3.476, 1.229], [-2.007, 3.476, 1.229], [-4.013, 6.951, 1.229], [-6.02, -3.476, 1.229], [-8.027, 0.0, 1.229], [0.0, 0.0, 1.229], [-2.007, 1.158, 2.048], [-4.013, 4.634, 2.048], [-8.027, -2.317, 2.048], [-2.007, 8.11, 2.048], [-4.013, -2.317, 2.048], [-6.02, 1.158, 2.048], [-8.027, 4.634, 2.048], [-2.007, 1.158, 4.506], [-4.013, 4.634, 4.506], [-8.027, -2.317, 4.506], [-2.007, 8.11, 4.506], [-4.013, -2.317, 4.506], [-6.02, 1.158, 4.506], [-8.027, 4.634, 4.506], [-8.027, -4.634, 5.325], [-2.007, 5.793, 5.325], [-6.02, -1.158, 5.325], [-8.027, 2.317, 5.325], [-2.007, -1.158, 5.325], [-4.013, 2.317, 5.325], [-6.02, 5.793, 5.325], [-6.019, 5.753, 7.764], [-2.02, -1.154, 7.73], [-6.089, -1.11, 7.778], [-2.022, 5.808, 7.808], [-8.0, -4.635, 7.804], [-4.051, 2.348, 7.809], [-8.076, 2.274, 7.823], [-5.961, -3.441, 8.559], [-4.049, 6.976, 8.58], [-4.021, -0.051, 8.603], [-1.959, 3.496, 8.628], [-6.215, 3.552, 8.918], [-8.096, -6.942, 8.639], [-8.114, -0.033, 8.858], [-4.115, 2.415, 10.47], [-8.012, 4.159, 10.977], [-5.607, -3.573, 11.001], [-5.077, 4.696, 11.062], [-3.955, 7.349, 11.018], [-7.393, -1.289, 11.023], [-9.419, 1.018, 11.027], [-0.828, -0.066, 11.002], [-3.964, -0.353, 11.041], [-6.31, 1.347, 11.097], [-1.684, 3.441, 11.07], [-5.501, -1.846, 13.057], [-2.467, -1.294, 13.044], [-5.484, 6.252, 13.102], [-1.511, 1.606, 13.059], [-6.464, 3.328, 13.112], [-3.476, 3.91, 13.121], [-7.548, 0.455, 13.165], [-6.5, -4.763, 13.18], [-2.481, 6.81, 13.188], [-9.47, 2.79, 13.191], [-8.521, -2.45, 13.192], [-4.499, 1.05, 13.229], [-3.829, -2.409, 14.329], [-6.845, 5.086, 14.352], [-2.789, 0.438, 14.36], [-2.824, 8.542, 14.361], [-5.842, -0.138, 14.378], [-3.84, 5.651, 14.382], [-6.818, -3.001, 14.375], [-4.815, 2.801, 14.402], [-7.862, -5.898, 14.378], [-1.829, 3.321, 14.401], [-7.819, 2.198, 14.407], [-8.851, -0.723, 14.426], [-4.134, -0.772, 15.668], [-5.217, -3.568, 15.67], [-4.124, 7.445, 15.669], [-5.163, 4.456, 15.688], [-1.206, -0.115, 15.673], [-8.162, -4.243, 15.684], [-3.102, 2.229, 15.697], [-7.106, -1.238, 15.694], [-8.122, 3.981, 15.699], [-2.231, 5.102, 15.7], [-6.231, 1.638, 15.706], [-9.168, 0.963, 15.711], [-5.49, -1.867, 17.024], [-1.481, 1.602, 17.024], [-6.508, 3.348, 17.036], [-2.5, 6.818, 17.029], [-3.498, 3.927, 17.034], [-7.504, 0.459, 17.038], [-2.487, -1.283, 17.02], [-6.494, -4.744, 17.027], [-5.88, -0.172, 18.375], [-1.867, 3.301, 18.375], [-6.884, 5.044, 18.376], [-2.873, 8.516, 18.37], [-4.841, 2.836, 18.379], [-8.853, -0.64, 18.378], [-3.835, -2.374, 18.369], [-7.845, -5.851, 18.372], [-2.753, 0.429, 18.402], [-6.767, -3.043, 18.407], [-3.761, 5.644, 18.41], [-7.775, 2.172, 18.414], [-1.147, -0.127, 19.678], [-5.162, -3.6, 19.684], [-2.152, 5.085, 19.683], [-6.165, 1.611, 19.686], [-4.162, -0.72, 19.681], [-8.175, -4.198, 19.683], [-5.166, 4.493, 19.688], [-9.182, 1.015, 19.684], [-3.147, 2.204, 19.682], [-7.163, -1.268, 19.682], [-4.152, 7.421, 19.682], [-8.163, 3.947, 19.688], [-4.557, 1.056, 20.958], [-8.571, -2.424, 20.958], [-5.562, 6.273, 20.957], [-9.577, 2.793, 20.957], [-1.43, 1.657, 20.991], [-5.444, -1.813, 20.99], [-2.435, 6.872, 20.988], [-6.444, 3.399, 20.992], [-2.476, -1.352, 20.988], [-6.488, -4.83, 20.992], [-3.474, 3.858, 20.991], [-7.49, 0.386, 20.988], [-3.828, -2.441, 22.339], [-7.841, -5.927, 22.339], [-4.814, 2.765, 22.338], [-8.836, -0.716, 22.327], [-1.81, 3.342, 22.338], [-5.821, -0.12, 22.335], [-2.822, 8.57, 22.33], [-6.827, 5.095, 22.336]]}, "structure_relaxed_in_r2scan": {"lattice_angstrom": [[-2.007, 10.427, 0.0], [-8.027, -6.951, 0.0], [-3.142, -4.369, 39.415]], "species": ["Nb", "Nb", "Nb", "Nb", "Nb", "Nb", "Nb", "Nb", "Nb", "Nb", "Nb", "Nb", "C", "C", "C", "C", "C", "C", "C", "C", "C", "C", "C", "C", "Nb", "Nb", "Nb", "Nb", "Nb", "Nb", "Nb", "Nb", "Nb", "Nb", "Nb", "Nb", "Ge", "Ge", "Ge", "Ge", "Ge", "Ge", "Ge", "Ge", "Ge", "Ge", "Nb", "Ge", "Ge", "Ge", "Ge", "Ge", "Ge", "Ge", "Ge", "Ge", "Ge", "Ge", "Ge", "Ge", "Ge", "Ge", "Ge", "Ge", "Ge", "Ge", "Ge", "Ge", "Ge", "Ge", "Ge", "Ge", "Ge", "Ge", "Ge", "Ge", "Ge", "Ge", "Ge", "Ge", "Ge", "Ge", "Ge", "Ge", "Ge", "Ge", "Ge", "Ge", "Ge", "Ge", "Ge", "Ge", "Ge", "Ge", "Ge", "Ge", "Ge", "Ge", "Ge", "Ge", "Ge", "Ge", "Ge", "Ge", "Ge", "Ge", "Ge", "Ge", "Ge", "Ge", "Ge", "Ge", "Ge", "Ge", "Ge", "Ge", "Ge", "Ge", "Ge", "Ge", "Ge", "Ge", "Ge", "Ge", "Ge", "Ge", "Ge", "Ge", "Ge", "Ge", "Ge", "Nb", "Ge", "Ge", "Ge", "Ge", "Ge", "Ge", "Ge", "Ge", "Ge", "Ge", "Nb", "Nb", "Nb", "Nb", "Nb", "Nb", "Nb", "Nb", "Nb", "Nb", "Nb", "Nb", "C", "C", "C", "C", "C", "C", "C", "C", "C", "C", "C", "C", "Nb", "Nb", "Nb", "Nb", "Nb", "Nb", "Nb", "Nb", "Nb", "Nb", "Nb", "Nb", "C", "C", "C", "C", "C", "C", "C", "C", "Nb", "Nb", "Nb", "Nb", "Nb", "Nb", "Nb", "Nb", "Nb", "Nb", "Nb", "Nb", "C", "C", "C", "C", "C", "C", "C", "C", "C", "C", "C", "C", "Nb", "Nb", "Nb", "Nb", "Nb", "Nb", "Nb", "Nb", "Nb", "Nb", "Nb", "Nb", "C", "C", "C", "C", "C", "C", "C", "C"], "cartesian_positions_angstrom": [[-2.927, 5.932, -15.756], [-2.052, 8.806, -15.75], [-6.072, 5.316, -15.754], [-4.025, 3.137, -15.751], [-3.021, -2.082, -15.734], [-7.038, -5.537, -15.746], [-1.939, 0.724, -15.754], [-5.951, -2.758, -15.738], [-6.945, 2.447, -15.734], [-1.055, 3.602, -15.726], [-8.033, -0.351, -15.725], [-5.084, 0.086, -15.727], [-3.304, 7.739, -14.452], [-4.354, 4.769, -14.451], [-0.345, 0.182, -14.473], [-7.353, 4.228, -14.462], [-2.321, 2.484, -14.453], [-3.344, -0.453, -14.445], [-4.349, -3.319, -14.443], [-8.339, 1.314, -14.442], [-1.35, 5.384, -14.414], [-7.365, -3.897, -14.422], [-5.358, 1.897, -14.429], [-6.334, -1.021, -14.399], [-3.687, 1.31, -13.297], [-4.628, 6.545, -13.287], [-1.652, 7.109, -13.193], [-5.662, -4.475, -13.219], [-8.702, 3.096, -13.26], [-2.698, 4.197, -13.179], [-1.66, -0.965, -13.154], [-7.678, -2.152, -13.154], [-5.717, 3.656, -13.14], [-0.677, 1.907, -13.178], [-4.662, -1.598, -13.108], [-6.697, 0.718, -13.168], [-5.775, 5.659, -11.162], [-0.278, 0.142, -11.123], [-6.203, -3.066, -11.068], [-4.26, 0.012, -11.038], [-2.745, 5.922, -11.033], [-7.254, 2.165, -11.123], [-8.073, -0.396, -11.041], [-1.456, 3.236, -11.013], [-2.595, -2.29, -11.025], [-4.198, 2.776, -11.067], [-7.82, 4.466, -10.336], [-3.949, 6.998, -8.757], [-1.929, 3.499, -8.601], [-5.737, 3.384, -8.977], [-2.037, 10.453, -8.644], [-5.994, -3.41, -8.619], [-4.043, -0.025, -8.573], [-7.994, -0.016, -8.593], [-3.969, 4.684, -7.819], [-7.985, 4.618, -7.76], [-1.974, 8.129, -7.815], [-2.025, 1.178, -7.795], [-3.943, -2.347, -7.768], [-5.998, 1.204, -7.79], [-7.99, -2.315, -7.736], [-8.027, -2.317, -5.325], [-2.007, 8.11, -5.325], [-6.02, 1.158, -5.325], [-8.027, 4.634, -5.325], [-2.007, 1.158, -5.325], [-4.013, 4.634, -5.325], [-4.013, -2.317, -5.325], [-6.02, -1.158, -4.506], [-8.027, 2.317, -4.506], [-4.013, 2.317, -4.506], [-6.02, 5.793, -4.506], [-8.027, -4.634, -4.506], [-2.007, 5.793, -4.506], [-2.007, -1.158, -4.506], [-6.02, -1.158, -2.048], [-8.027, 2.317, -2.048], [-4.013, 2.317, -2.048], [-6.02, 5.793, -2.048], [-8.027, -4.634, -2.048], [-2.007, 5.793, -2.048], [-2.007, -1.158, -2.048], [-4.013, 0.0, -1.229], [-6.02, 3.476, -1.229], [-2.007, 3.476, -1.229], [-4.013, 6.951, -1.229], [-6.02, -3.476, -1.229], [-8.027, 0.0, -1.229], [-2.007, 10.427, -1.229], [-4.013, 0.0, 1.229], [-6.02, 3.476, 1.229], [-2.007, 3.476, 1.229], [-4.013, 6.951, 1.229], [-6.02, -3.476, 1.229], [-8.027, 0.0, 1.229], [0.0, 0.0, 1.229], [-2.007, 1.158, 2.048], [-4.013, 4.634, 2.048], [-8.027, -2.317, 2.048], [-2.007, 8.11, 2.048], [-4.013, -2.317, 2.048], [-6.02, 1.158, 2.048], [-8.027, 4.634, 2.048], [-2.007, 1.158, 4.506], [-4.013, 4.634, 4.506], [-8.027, -2.317, 4.506], [-2.007, 8.11, 4.506], [-4.013, -2.317, 4.506], [-6.02, 1.158, 4.506], [-8.027, 4.634, 4.506], [-8.027, -4.634, 5.325], [-2.007, 5.793, 5.325], [-6.02, -1.158, 5.325], [-8.027, 2.317, 5.325], [-2.007, -1.158, 5.325], [-4.013, 2.317, 5.325], [-6.02, 5.793, 5.325], [-6.014, 5.756, 7.764], [-2.03, -1.144, 7.74], [-6.079, -1.145, 7.766], [-2.036, 5.79, 7.813], [-8.023, -4.64, 7.796], [-4.106, 2.355, 7.799], [-8.053, 2.247, 7.822], [-5.976, -3.47, 8.556], [-4.044, 6.983, 8.594], [-4.04, -0.05, 8.611], [-2.005, 3.47, 8.64], [-6.21, 3.55, 8.878], [-8.079, -6.962, 8.609], [-8.063, -0.073, 8.777], [-4.14, 2.454, 10.493], [-7.947, 4.144, 11.014], [-5.763, -3.47, 11.009], [-5.036, 4.732, 11.101], [-4.033, 7.288, 11.046], [-7.597, -1.229, 11.05], [-9.42, 1.068, 11.034], [-0.621, 0.143, 11.011], [-3.915, -0.36, 11.065], [-6.37, 1.377, 11.1], [-1.696, 3.432, 11.118], [-5.517, -1.871, 13.085], [-2.475, -1.319, 13.09], [-5.485, 6.24, 13.189], [-1.504, 1.581, 13.119], [-6.462, 3.312, 13.131], [-3.473, 3.89, 13.175], [-7.553, 0.425, 13.208], [-6.491, -4.769, 13.208], [-2.491, 6.803, 13.207], [-9.484, 2.774, 13.257], [-8.523, -2.481, 13.243], [-4.516, 1.026, 13.247], [-3.834, -2.426, 14.375], [-6.849, 5.063, 14.406], [-2.812, 0.422, 14.403], [-2.822, 8.524, 14.409], [-5.85, -0.157, 14.416], [-3.834, 5.642, 14.434], [-6.818, -3.035, 14.432], [-4.815, 2.766, 14.442], [-7.848, -5.916, 14.428], [-1.832, 3.301, 14.451], [-7.822, 2.179, 14.443], [-8.863, -0.734, 14.459], [-4.141, -0.809, 15.704], [-5.224, -3.587, 15.72], [-4.114, 7.437, 15.714], [-5.152, 4.415, 15.72], [-1.224, -0.127, 15.709], [-8.161, -4.286, 15.727], [-3.104, 2.208, 15.73], [-7.104, -1.255, 15.721], [-8.105, 3.967, 15.733], [-2.234, 5.089, 15.745], [-6.24, 1.624, 15.74], [-9.167, 0.934, 15.75], [-5.498, -1.889, 17.053], [-1.486, 1.575, 17.056], [-6.504, 3.322, 17.067], [-2.504, 6.795, 17.063], [-3.495, 3.914, 17.064], [-7.5, 0.444, 17.067], [-2.488, -1.293, 17.053], [-6.492, -4.765, 17.061], [-5.873, -0.202, 18.398], [-1.861, 3.273, 18.4], [-6.876, 5.011, 18.4], [-2.868, 8.49, 18.396], [-4.826, 2.816, 18.405], [-8.843, -0.658, 18.404], [-3.827, -2.394, 18.397], [-7.835, -5.865, 18.402], [-2.743, 0.404, 18.429], [-6.753, -3.067, 18.439], [-3.748, 5.618, 18.438], [-7.758, 2.144, 18.438], [-1.138, -0.148, 19.696], [-5.153, -3.623, 19.699], [-2.144, 5.061, 19.701], [-6.156, 1.588, 19.704], [-4.154, -0.741, 19.699], [-8.166, -4.217, 19.7], [-5.156, 4.474, 19.704], [-9.174, 0.998, 19.7], [-3.142, 2.178, 19.701], [-7.156, -1.295, 19.697], [-4.145, 7.394, 19.699], [-8.157, 3.921, 19.701], [-4.554, 1.032, 20.966], [-8.565, -2.447, 20.966], [-5.559, 6.251, 20.961], [-9.569, 2.772, 20.965], [-1.423, 1.641, 21.002], [-5.44, -1.836, 20.999], [-2.424, 6.852, 21.0], [-6.437, 3.381, 20.998], [-2.47, -1.378, 20.997], [-6.483, -4.855, 21.002], [-3.468, 3.834, 21.001], [-7.485, 0.358, 20.994], [-3.813, -2.468, 22.343], [-7.826, -5.96, 22.342], [-4.802, 2.732, 22.345], [-8.826, -0.749, 22.335], [-1.795, 3.329, 22.342], [-5.809, -0.141, 22.339], [-2.798, 8.551, 22.334], [-6.812, 5.072, 22.341]]}}, {"contact_face": "(001)", "contact_strains_percent": [-3.1, -3.3], "area_angstrom2": 97.6, "formula": "C52Ge106Nb73", "electron_barrier_eV": 0.48, "hole_barrier_eV": 0.17, "interface_energy_J_per_m2": 0.87, "rough_electron_barriers_at_the_semiconductors_upper_and_lower_faces_from_the_field_in_its_middle_eV": [0.63, 0.33], "depth_of_the_deepest_atom_whose_bonding_differs_from_the_bulks_angstrom": 4.1, "k_mesh": [4, 4, 1], "largest_force_eV_per_angstrom": 0.233, "relaxation_settled": true, "thickest_mixed_layer_angstrom": 0.7, "contact_atoms": 125, "contact_atoms_over_3.6_angstrom_from_the_semiconductors": 88, "structure_from_the_learned_potential": {"lattice_angstrom": [[-2.007, 10.427, 0.0], [-8.027, -6.951, 0.0], [-2.308, -2.476, 39.469]], "species": ["Nb", "Nb", "Nb", "Nb", "Nb", "Nb", "Nb", "Nb", "Nb", "Nb", "Nb", "Nb", "C", "C", "C", "C", "C", "C", "C", "C", "C", "C", "C", "C", "Nb", "Nb", "Nb", "Nb", "Nb", "Nb", "Nb", "Nb", "Nb", "Nb", "Nb", "Nb", "Ge", "Ge", "Ge", "Ge", "Ge", "Ge", "Ge", "Ge", "Ge", "Ge", "Nb", "Ge", "Ge", "Ge", "Ge", "Ge", "Ge", "Ge", "Ge", "Ge", "Ge", "Ge", "Ge", "Ge", "Ge", "Ge", "Ge", "Ge", "Ge", "Ge", "Ge", "Ge", "Ge", "Ge", "Ge", "Ge", "Ge", "Ge", "Ge", "Ge", "Ge", "Ge", "Ge", "Ge", "Ge", "Ge", "Ge", "Ge", "Ge", "Ge", "Ge", "Ge", "Ge", "Ge", "Ge", "Ge", "Ge", "Ge", "Ge", "Ge", "Ge", "Ge", "Ge", "Ge", "Ge", "Ge", "Ge", "Ge", "Ge", "Ge", "Ge", "Ge", "Ge", "Ge", "Ge", "Ge", "Ge", "Ge", "Ge", "Ge", "Ge", "Ge", "Ge", "Ge", "Ge", "Ge", "Ge", "Ge", "Ge", "Ge", "Ge", "Ge", "Ge", "Ge", "Ge", "Ge", "Ge", "Ge", "Ge", "Ge", "Ge", "Ge", "Ge", "Ge", "Ge", "Ge", "Ge", "Nb", "Nb", "Nb", "Nb", "Nb", "Nb", "Nb", "Nb", "Nb", "Nb", "Nb", "Nb", "C", "C", "C", "C", "C", "C", "C", "C", "C", "C", "C", "C", "Nb", "Nb", "Nb", "Nb", "Nb", "Nb", "Nb", "Nb", "Nb", "Nb", "Nb", "Nb", "C", "C", "C", "C", "C", "C", "C", "C", "Nb", "Nb", "Nb", "Nb", "Nb", "Nb", "Nb", "Nb", "Nb", "Nb", "Nb", "Nb", "C", "C", "C", "C", "C", "C", "C", "C", "C", "C", "C", "C", "Nb", "Nb", "Nb", "Nb", "Nb", "Nb", "Nb", "Nb", "Nb", "Nb", "Nb", "Nb", "C", "C", "C", "C", "C", "C", "C", "C"], "cartesian_positions_angstrom": [[-8.369, -1.745, -15.72], [-3.311, 4.533, -15.719], [-2.253, 7.573, -15.702], [-2.308, -0.644, -15.679], [-5.404, 6.955, -15.682], [-5.272, -1.131, -15.673], [-4.389, 1.742, -15.67], [-1.252, 2.323, -15.668], [-7.312, 1.085, -15.661], [-6.306, 4.064, -15.646], [-6.306, -4.169, -15.634], [-9.388, 3.478, -15.633], [-1.952, 5.766, -14.49], [-4.003, 8.122, -14.409], [-2.984, 2.897, -14.39], [-5.016, 5.168, -14.393], [-6.996, -0.591, -14.368], [-8.01, -3.516, -14.362], [-3.992, -0.032, -14.353], [-4.963, -2.942, -14.344], [-9.017, 1.697, -14.342], [-5.994, 2.307, -14.321], [-0.952, 0.555, -14.314], [-8.003, 4.614, -14.261], [-3.631, 6.348, -13.316], [-6.65, -2.35, -13.19], [-1.641, 4.088, -13.178], [-8.68, -0.075, -13.15], [-4.651, 3.448, -13.132], [-2.666, 1.178, -13.126], [-2.682, 9.249, -13.126], [-5.644, 0.554, -13.108], [-3.651, -1.75, -13.08], [-7.71, 2.828, -13.045], [-7.674, -5.198, -13.012], [-6.613, 5.752, -13.008], [-2.313, 5.915, -11.135], [-4.83, 7.081, -11.051], [-1.604, 2.552, -11.023], [-6.166, -3.964, -11.006], [-7.43, 0.881, -11.019], [-6.168, 3.815, -10.992], [-9.643, 3.432, -10.978], [-2.284, -0.618, -10.986], [-5.561, -1.085, -10.966], [-4.273, 1.82, -10.948], [-8.105, -2.122, -10.55], [-3.976, 0.002, -8.969], [-7.971, 0.097, -8.704], [-4.07, 6.938, -8.69], [-1.994, 3.389, -8.665], [-5.99, -3.527, -8.576], [-6.043, 3.483, -8.565], [-9.97, 3.46, -8.557], [-4.003, 4.623, -7.832], [-2.009, 8.078, -7.833], [-8.02, -2.341, -7.799], [-2.013, 1.087, -7.786], [-4.007, -2.252, -7.785], [-5.936, 1.128, -7.778], [-8.018, 4.616, -7.718], [-8.027, -2.317, -5.325], [-2.007, 8.11, -5.325], [-6.02, 1.158, -5.325], [-8.027, 4.634, -5.325], [-2.007, 1.158, -5.325], [-4.013, 4.634, -5.325], [-4.013, -2.317, -5.325], [-6.02, -1.158, -4.506], [-8.027, 2.317, -4.506], [-4.013, 2.317, -4.506], [-6.02, 5.793, -4.506], [-8.027, -4.634, -4.506], [-2.007, 5.793, -4.506], [-2.007, -1.158, -4.506], [-6.02, -1.158, -2.048], [-8.027, 2.317, -2.048], [-4.013, 2.317, -2.048], [-6.02, 5.793, -2.048], [-8.027, -4.634, -2.048], [-2.007, 5.793, -2.048], [-2.007, -1.158, -2.048], [-4.013, 0.0, -1.229], [-6.02, 3.476, -1.229], [-2.007, 3.476, -1.229], [-4.013, 6.951, -1.229], [-6.02, -3.476, -1.229], [-8.027, 0.0, -1.229], [-2.007, 10.427, -1.229], [-4.013, 0.0, 1.229], [-6.02, 3.476, 1.229], [-2.007, 3.476, 1.229], [-4.013, 6.951, 1.229], [-6.02, -3.476, 1.229], [-8.027, 0.0, 1.229], [0.0, 0.0, 1.229], [-2.007, 1.158, 2.048], [-4.013, 4.634, 2.048], [-8.027, -2.317, 2.048], [-2.007, 8.11, 2.048], [-4.013, -2.317, 2.048], [-6.02, 1.158, 2.048], [-8.027, 4.634, 2.048], [-2.007, 1.158, 4.506], [-4.013, 4.634, 4.506], [-8.027, -2.317, 4.506], [-2.007, 8.11, 4.506], [-4.013, -2.317, 4.506], [-6.02, 1.158, 4.506], [-8.027, 4.634, 4.506], [-8.027, -4.634, 5.325], [-2.007, 5.793, 5.325], [-6.02, -1.158, 5.325], [-8.027, 2.317, 5.325], [-2.007, -1.158, 5.325], [-4.013, 2.317, 5.325], [-6.02, 5.793, 5.325], [-6.034, 5.791, 7.716], [-7.974, 2.23, 7.754], [-4.013, 2.284, 7.78], [-8.074, -4.645, 7.786], [-6.044, -1.162, 7.811], [-2.008, 5.781, 7.832], [-6.011, 3.5, 8.528], [-6.039, -3.545, 8.55], [-2.011, -1.137, 7.909], [-9.909, 3.45, 8.592], [-4.091, 6.934, 8.67], [-2.08, 3.449, 8.789], [-4.054, -0.008, 8.828], [-8.015, -0.024, 8.884], [-5.902, 3.492, 10.985], [-5.848, -3.932, 10.996], [-1.07, 2.243, 11.042], [-1.787, 7.463, 11.041], [-8.065, -1.926, 11.059], [-4.974, 6.913, 11.037], [-4.882, -1.352, 11.076], [-9.356, 3.304, 11.036], [-3.973, 1.449, 11.069], [-2.739, 4.508, 11.068], [-6.897, 0.909, 11.072], [-1.939, -0.83, 11.097], [-4.27, 3.293, 13.177], [-7.323, 2.71, 13.164], [-7.312, -5.37, 13.16], [-6.288, 5.621, 13.163], [-3.266, 6.214, 13.186], [-2.296, 0.974, 13.24], [-3.266, -1.894, 13.267], [-6.311, -2.466, 13.236], [-8.289, -0.171, 13.256], [-2.297, 9.096, 13.33], [-5.279, 0.373, 13.28], [-1.28, 3.872, 13.318], [-5.962, 3.865, 14.432], [-5.96, -4.23, 14.456], [-4.951, 6.764, 14.476], [-8.961, 3.329, 14.484], [-2.971, 4.473, 14.498], [-3.943, 1.575, 14.506], [-0.931, 2.118, 14.512], [-6.975, 1.001, 14.509], [-1.964, -0.744, 14.554], [-1.949, 7.337, 14.53], [-4.957, -1.345, 14.535], [-7.959, -1.902, 14.546], [-7.673, 4.421, 15.764], [-4.569, 5.012, 15.772], [-5.643, 2.22, 15.777], [-4.632, -3.019, 15.792], [-0.614, 0.476, 15.814], [-3.681, 7.872, 15.816], [-2.667, 2.679, 15.809], [-7.549, -3.681, 15.801], [-8.572, 1.55, 15.813], [-3.56, -0.194, 15.833], [-1.63, 5.683, 15.819], [-6.679, -0.794, 15.828], [-6.286, -2.496, 17.145], [-2.274, 0.988, 17.15], [-7.291, 2.731, 17.134], [-3.294, 6.189, 17.144], [-4.295, 3.302, 17.135], [-8.31, -0.17, 17.15], [-3.292, -1.919, 17.15], [-7.286, -5.389, 17.14], [-3.016, 4.48, 18.485], [-7.03, 1.01, 18.49], [-2.011, -0.733, 18.499], [-6.021, -4.209, 18.49], [-7.913, -1.87, 18.495], [-3.9, 1.608, 18.491], [-8.914, 3.346, 18.49], [-4.906, 6.819, 18.497], [-0.924, 2.07, 18.525], [-4.944, -1.402, 18.529], [-1.937, 7.285, 18.526], [-5.946, 3.808, 18.516], [-7.612, -3.653, 19.799], [-3.604, -0.172, 19.801], [-8.622, 1.561, 19.799], [-4.606, 5.037, 19.797], [-0.604, 0.4, 19.802], [-4.621, -3.072, 19.804], [-1.614, 5.612, 19.795], [-5.626, 2.14, 19.795], [-2.627, 2.712, 19.796], [-6.648, -0.758, 19.799], [-3.636, 7.93, 19.803], [-7.644, 4.453, 19.8], [-1.287, 3.942, 21.07], [-5.308, 0.469, 21.07], [-2.296, 9.158, 21.086], [-6.306, 5.686, 21.074], [-2.329, 0.93, 21.108], [-6.349, -2.538, 21.109], [-3.337, 6.15, 21.104], [-7.355, 2.671, 21.106], [-7.227, -5.416, 21.109], [-3.215, -1.934, 21.113], [-8.24, -0.203, 21.107], [-4.219, 3.275, 21.093], [-5.955, -4.231, 22.452], [-1.934, -0.768, 22.467], [-6.979, 0.968, 22.45], [-2.936, 4.458, 22.442], [-3.951, 1.542, 22.439], [-7.972, -1.921, 22.455], [-4.953, 6.786, 22.453], [-8.98, 3.284, 22.46]]}, "structure_relaxed_in_r2scan": {"lattice_angstrom": [[-2.007, 10.427, 0.0], [-8.027, -6.951, 0.0], [-2.404, -2.458, 39.527]], "species": ["Nb", "Nb", "Nb", "Nb", "Nb", "Nb", "Nb", "Nb", "Nb", "Nb", "Nb", "Nb", "C", "C", "C", "C", "C", "C", "C", "C", "C", "C", "C", "C", "Nb", "Nb", "Nb", "Nb", "Nb", "Nb", "Nb", "Nb", "Nb", "Nb", "Nb", "Nb", "Ge", "Ge", "Ge", "Ge", "Ge", "Ge", "Ge", "Ge", "Ge", "Ge", "Nb", "Ge", "Ge", "Ge", "Ge", "Ge", "Ge", "Ge", "Ge", "Ge", "Ge", "Ge", "Ge", "Ge", "Ge", "Ge", "Ge", "Ge", "Ge", "Ge", "Ge", "Ge", "Ge", "Ge", "Ge", "Ge", "Ge", "Ge", "Ge", "Ge", "Ge", "Ge", "Ge", "Ge", "Ge", "Ge", "Ge", "Ge", "Ge", "Ge", "Ge", "Ge", "Ge", "Ge", "Ge", "Ge", "Ge", "Ge", "Ge", "Ge", "Ge", "Ge", "Ge", "Ge", "Ge", "Ge", "Ge", "Ge", "Ge", "Ge", "Ge", "Ge", "Ge", "Ge", "Ge", "Ge", "Ge", "Ge", "Ge", "Ge", "Ge", "Ge", "Ge", "Ge", "Ge", "Ge", "Ge", "Ge", "Ge", "Ge", "Ge", "Ge", "Ge", "Ge", "Ge", "Ge", "Ge", "Ge", "Ge", "Ge", "Ge", "Ge", "Ge", "Ge", "Ge", "Ge", "Ge", "Nb", "Nb", "Nb", "Nb", "Nb", "Nb", "Nb", "Nb", "Nb", "Nb", "Nb", "Nb", "C", "C", "C", "C", "C", "C", "C", "C", "C", "C", "C", "C", "Nb", "Nb", "Nb", "Nb", "Nb", "Nb", "Nb", "Nb", "Nb", "Nb", "Nb", "Nb", "C", "C", "C", "C", "C", "C", "C", "C", "Nb", "Nb", "Nb", "Nb", "Nb", "Nb", "Nb", "Nb", "Nb", "Nb", "Nb", "Nb", "C", "C", "C", "C", "C", "C", "C", "C", "C", "C", "C", "C", "Nb", "Nb", "Nb", "Nb", "Nb", "Nb", "Nb", "Nb", "Nb", "Nb", "Nb", "Nb", "C", "C", "C", "C", "C", "C", "C", "C"], "cartesian_positions_angstrom": [[-8.327, -1.766, -15.743], [-3.259, 4.5, -15.753], [-2.202, 7.546, -15.742], [-2.257, -0.686, -15.712], [-5.367, 6.936, -15.702], [-5.212, -1.143, -15.698], [-4.345, 1.714, -15.702], [-1.194, 2.314, -15.713], [-7.267, 1.049, -15.706], [-6.239, 4.051, -15.704], [-6.26, -4.187, -15.693], [-9.353, 3.457, -15.697], [-1.914, 5.744, -14.513], [-3.954, 8.09, -14.44], [-2.932, 2.865, -14.425], [-4.963, 5.147, -14.435], [-6.945, -0.612, -14.416], [-7.951, -3.532, -14.413], [-3.948, -0.046, -14.374], [-4.925, -2.962, -14.373], [-8.972, 1.679, -14.402], [-5.94, 2.286, -14.39], [-0.906, 0.522, -14.388], [-7.957, 4.596, -14.361], [-3.596, 6.318, -13.327], [-6.613, -2.37, -13.218], [-1.59, 4.059, -13.22], [-8.633, -0.086, -13.19], [-4.616, 3.423, -13.176], [-2.604, 1.135, -13.158], [-2.618, 9.229, -13.176], [-5.618, 0.539, -13.127], [-3.594, -1.778, -13.098], [-7.646, 2.838, -13.139], [-7.617, -5.241, -13.109], [-6.586, 5.721, -13.06], [-2.256, 5.864, -11.173], [-4.798, 6.95, -11.048], [-1.476, 2.589, -11.049], [-6.214, -3.991, -11.07], [-7.513, 0.955, -11.027], [-6.161, 3.723, -11.023], [-9.678, 3.462, -11.013], [-2.3, -0.722, -10.957], [-5.554, -1.049, -10.939], [-4.167, 1.769, -10.96], [-8.058, -2.114, -10.444], [-4.038, 0.015, -8.85], [-8.004, 0.14, -8.729], [-4.13, 6.96, -8.639], [-2.017, 3.384, -8.664], [-6.01, -3.515, -8.603], [-6.033, 3.475, -8.574], [-10.008, 3.464, -8.574], [-4.01, 4.635, -7.826], [-2.046, 8.084, -7.836], [-8.031, -2.357, -7.784], [-2.026, 1.093, -7.774], [-4.051, -2.242, -7.766], [-5.983, 1.142, -7.759], [-8.027, 4.613, -7.74], [-8.027, -2.317, -5.325], [-2.007, 8.11, -5.325], [-6.02, 1.158, -5.325], [-8.027, 4.634, -5.325], [-2.007, 1.158, -5.325], [-4.013, 4.634, -5.325], [-4.013, -2.317, -5.325], [-6.02, -1.158, -4.506], [-8.027, 2.317, -4.506], [-4.013, 2.317, -4.506], [-6.02, 5.793, -4.506], [-8.027, -4.634, -4.506], [-2.007, 5.793, -4.506], [-2.007, -1.158, -4.506], [-6.02, -1.158, -2.048], [-8.027, 2.317, -2.048], [-4.013, 2.317, -2.048], [-6.02, 5.793, -2.048], [-8.027, -4.634, -2.048], [-2.007, 5.793, -2.048], [-2.007, -1.158, -2.048], [-4.013, 0.0, -1.229], [-6.02, 3.476, -1.229], [-2.007, 3.476, -1.229], [-4.013, 6.951, -1.229], [-6.02, -3.476, -1.229], [-8.027, 0.0, -1.229], [-2.007, 10.427, -1.229], [-4.013, 0.0, 1.229], [-6.02, 3.476, 1.229], [-2.007, 3.476, 1.229], [-4.013, 6.951, 1.229], [-6.02, -3.476, 1.229], [-8.027, 0.0, 1.229], [0.0, 0.0, 1.229], [-2.007, 1.158, 2.048], [-4.013, 4.634, 2.048], [-8.027, -2.317, 2.048], [-2.007, 8.11, 2.048], [-4.013, -2.317, 2.048], [-6.02, 1.158, 2.048], [-8.027, 4.634, 2.048], [-2.007, 1.158, 4.506], [-4.013, 4.634, 4.506], [-8.027, -2.317, 4.506], [-2.007, 8.11, 4.506], [-4.013, -2.317, 4.506], [-6.02, 1.158, 4.506], [-8.027, 4.634, 4.506], [-8.027, -4.634, 5.325], [-2.007, 5.793, 5.325], [-6.02, -1.158, 5.325], [-8.027, 2.317, 5.325], [-2.007, -1.158, 5.325], [-4.013, 2.317, 5.325], [-6.02, 5.793, 5.325], [-5.98, 5.803, 7.742], [-7.926, 2.313, 7.735], [-3.942, 2.285, 7.776], [-8.028, -4.654, 7.785], [-5.936, -1.172, 7.803], [-1.948, 5.785, 7.885], [-5.932, 3.492, 8.531], [-5.995, -3.545, 8.588], [-1.962, -1.16, 7.872], [-9.896, 3.438, 8.613], [-4.036, 6.937, 8.735], [-1.974, 3.434, 8.794], [-3.962, 0.002, 8.766], [-7.882, 0.047, 8.689], [-5.869, 3.169, 10.977], [-5.765, -3.881, 11.052], [-1.207, 2.266, 11.123], [-1.876, 7.451, 11.085], [-8.175, -2.078, 11.092], [-4.955, 6.746, 11.118], [-4.942, -1.303, 11.105], [-9.402, 3.325, 11.076], [-3.976, 1.382, 11.1], [-2.858, 4.617, 11.107], [-7.097, 0.678, 11.069], [-1.947, -0.85, 11.119], [-4.349, 3.311, 13.277], [-7.356, 2.718, 13.218], [-7.374, -5.364, 13.218], [-6.359, 5.654, 13.303], [-3.339, 6.23, 13.303], [-2.356, 0.987, 13.306], [-3.334, -1.883, 13.314], [-6.366, -2.468, 13.319], [-8.366, -0.172, 13.334], [-2.348, 9.113, 13.409], [-5.339, 0.395, 13.351], [-1.356, 3.902, 13.403], [-6.024, 3.881, 14.51], [-6.03, -4.211, 14.537], [-5.01, 6.794, 14.561], [-9.006, 3.341, 14.53], [-3.044, 4.482, 14.58], [-4.007, 1.596, 14.566], [-0.995, 2.136, 14.569], [-7.036, 1.005, 14.558], [-2.02, -0.739, 14.601], [-2.006, 7.362, 14.611], [-5.02, -1.332, 14.588], [-8.013, -1.896, 14.604], [-7.747, 4.424, 15.823], [-4.621, 5.025, 15.853], [-5.708, 2.244, 15.848], [-4.696, -2.987, 15.871], [-0.676, 0.501, 15.873], [-3.746, 7.891, 15.883], [-2.741, 2.683, 15.871], [-7.608, -3.67, 15.866], [-8.617, 1.559, 15.869], [-3.608, -0.186, 15.876], [-1.69, 5.706, 15.893], [-6.75, -0.787, 15.884], [-6.341, -2.481, 17.202], [-2.325, 0.999, 17.201], [-7.344, 2.746, 17.19], [-3.346, 6.205, 17.204], [-4.359, 3.313, 17.193], [-8.369, -0.155, 17.206], [-3.359, -1.898, 17.206], [-7.35, -5.377, 17.197], [-3.067, 4.479, 18.533], [-7.078, 1.005, 18.535], [-2.058, -0.737, 18.537], [-6.072, -4.212, 18.535], [-7.961, -1.871, 18.537], [-3.945, 1.606, 18.534], [-8.96, 3.344, 18.531], [-4.952, 6.822, 18.54], [-0.978, 2.071, 18.575], [-4.995, -1.404, 18.578], [-1.985, 7.287, 18.576], [-5.998, 3.81, 18.572], [-7.669, -3.648, 19.83], [-3.661, -0.17, 19.829], [-8.676, 1.564, 19.833], [-4.663, 5.042, 19.831], [-0.658, 0.403, 19.841], [-4.674, -3.067, 19.846], [-1.668, 5.618, 19.841], [-5.678, 2.144, 19.839], [-2.675, 2.715, 19.84], [-6.696, -0.756, 19.845], [-3.685, 7.934, 19.847], [-7.695, 4.457, 19.845], [-1.344, 3.948, 21.1], [-5.364, 0.475, 21.099], [-2.349, 9.167, 21.109], [-6.364, 5.692, 21.105], [-2.392, 0.935, 21.139], [-6.412, -2.539, 21.145], [-3.401, 6.155, 21.138], [-7.414, 2.678, 21.143], [-7.283, -5.41, 21.147], [-3.272, -1.931, 21.146], [-8.291, -0.198, 21.145], [-4.272, 3.28, 21.13], [-6.001, -4.239, 22.485], [-1.978, -0.768, 22.485], [-7.018, 0.963, 22.476], [-2.98, 4.452, 22.472], [-4.006, 1.541, 22.467], [-8.026, -1.926, 22.485], [-5.015, 6.781, 22.479], [-9.031, 3.285, 22.483]]}}, {"contact_face": "(110)", "contact_strains_percent": [-1.6, -4.2], "area_angstrom2": 55.8, "formula": "C30Ge62Nb43", "electron_barrier_eV": 0.44, "hole_barrier_eV": 0.22, "interface_energy_J_per_m2": 1.18, "rough_electron_barriers_at_the_semiconductors_upper_and_lower_faces_from_the_field_in_its_middle_eV": [0.27, 0.61], "k_mesh": [4, 4, 1], "largest_force_eV_per_angstrom": 0.097, "relaxation_settled": true, "thickest_mixed_layer_angstrom": 0.2, "contact_atoms": 73, "contact_atoms_over_3.6_angstrom_from_the_semiconductors": 51, "structure_from_the_learned_potential": {"lattice_angstrom": [[0.0, 6.951, 0.0], [-8.027, 0.0, 0.0], [2.63, 1.045, 41.128]], "species": ["Nb", "Nb", "C", "C", "Nb", "Nb", "C", "C", "Nb", "Nb", "C", "C", "Nb", "Nb", "Nb", "Nb", "Ge", "Nb", "Ge", "Ge", "Ge", "Ge", "Ge", "Ge", "Ge", "Ge", "Ge", "Ge", "Ge", "Ge", "Ge", "Ge", "Ge", "Ge", "Ge", "Ge", "Ge", "Ge", "Ge", "Ge", "Ge", "Ge", "Ge", "Ge", "Ge", "Ge", "Ge", "Ge", "Ge", "Ge", "Ge", "Ge", "Ge", "Ge", "Ge", "Ge", "Ge", "Ge", "Ge", "Ge", "Ge", "Ge", "Ge", "Ge", "Ge", "Ge", "Ge", "Ge", "Ge", "Ge", "Ge", "Ge", "Ge", "Ge", "Ge", "Ge", "Ge", "Ge", "Ge", "Nb", "Nb", "Nb", "Nb", "Nb", "Nb", "C", "C", "Nb", "Nb", "C", "C", "Nb", "Nb", "C", "C", "Nb", "Nb", "C", "C", "Nb", "Nb", "C", "C", "Nb", "Nb", "Nb", "Nb", "C", "C", "Nb", "Nb", "C", "C", "Nb", "Nb", "C", "C", "Nb", "Nb", "C", "C", "Nb", "Nb", "C", "C", "Nb", "Nb", "Nb", "Nb", "C", "C", "Nb", "Nb", "C", "C"], "cartesian_positions_angstrom": [[-2.224, 1.79, -15.806], [-6.206, 5.275, -15.703], [-6.778, 0.424, -15.446], [-2.798, 3.895, -15.428], [-7.396, 2.526, -15.131], [-3.407, 5.996, -15.102], [-7.992, 4.587, -14.666], [-3.949, 1.128, -14.595], [-0.503, 6.702, -14.422], [-4.495, 3.242, -14.36], [-1.073, 1.807, -13.952], [-5.134, 5.303, -13.794], [-1.673, 3.825, -13.558], [-5.656, 0.44, -13.545], [-2.682, 1.046, -12.854], [-6.955, 4.676, -12.786], [-7.701, 2.107, -12.31], [-4.006, 5.412, -11.997], [-1.395, 5.884, -11.889], [-2.926, 3.127, -11.171], [-7.185, 6.804, -11.138], [-4.584, 1.068, -10.999], [-5.553, 3.5, -10.832], [-2.055, 3.438, -8.761], [-4.032, 0.015, -8.723], [-7.935, 0.012, -8.696], [-6.009, 3.476, -8.447], [-1.988, 1.149, -7.855], [-0.043, 4.634, -7.841], [-3.981, 4.648, -7.776], [-5.986, 1.142, -7.724], [-6.02, 1.158, -5.325], [0.0, 4.634, -5.325], [-2.007, 1.158, -5.325], [-4.013, 4.634, -5.325], [-4.013, 2.317, -4.506], [-6.02, 5.793, -4.506], [0.0, 2.317, -4.506], [-2.007, 5.793, -4.506], [-4.013, 2.317, -2.048], [-6.02, 5.793, -2.048], [0.0, 2.317, -2.048], [-2.007, 5.793, -2.048], [-2.007, 3.476, -1.229], [-4.013, 6.951, -1.229], [-6.02, 3.476, -1.229], [0.0, 6.951, -1.229], [-2.007, 3.476, 1.229], [-4.013, 6.951, 1.229], [-6.02, 3.476, 1.229], [0.0, 6.951, 1.229], [0.0, 4.634, 2.048], [-2.007, 1.158, 2.048], [-4.013, 4.634, 2.048], [-6.02, 1.158, 2.048], [0.0, 4.634, 4.506], [-2.007, 1.158, 4.506], [-4.013, 4.634, 4.506], [-6.02, 1.158, 4.506], [-6.02, 5.793, 5.325], [0.0, 2.317, 5.325], [-2.007, 5.793, 5.325], [-4.013, 2.317, 5.325], [-2.067, 5.841, 7.75], [-7.957, 2.281, 7.77], [-4.003, 2.366, 7.807], [-6.13, 5.809, 7.858], [-1.902, 3.514, 8.465], [-4.085, 0.035, 8.596], [-6.002, 3.487, 8.731], [-0.157, 0.014, 8.754], [-1.146, 3.487, 10.747], [-4.389, 6.962, 11.023], [-5.54, 3.468, 11.195], [-0.888, 0.171, 11.199], [-3.184, 4.186, 11.886], [-6.678, 0.977, 11.903], [-7.914, 4.916, 12.58], [-3.73, 1.564, 12.82], [-1.125, 2.218, 13.01], [-5.276, 5.567, 13.026], [-2.251, 6.307, 13.653], [-6.256, 2.862, 13.776], [-7.454, 0.122, 14.502], [-3.466, 3.592, 14.576], [-4.016, 5.661, 14.804], [0.015, 2.185, 14.848], [-0.607, 4.254, 15.332], [-4.609, 0.765, 15.358], [-1.159, 6.362, 15.538], [-5.163, 2.881, 15.634], [-1.711, 1.47, 16.061], [-5.728, 4.953, 16.094], [-6.351, 0.107, 16.388], [-2.314, 3.584, 16.415], [-2.903, 5.693, 16.679], [-6.923, 2.216, 16.707], [-3.481, 0.8, 17.177], [-7.501, 4.28, 17.177], [0.002, 6.397, 17.503], [-3.996, 2.925, 17.534], [-4.613, 4.986, 17.949], [-0.612, 1.502, 17.941], [-1.155, 3.508, 18.336], [-5.171, 0.036, 18.335], [-2.41, 0.848, 19.106], [-6.424, 4.328, 19.109], [-2.941, 2.864, 19.497], [-6.964, 6.341, 19.48], [-3.578, 4.927, 19.936], [-7.593, 1.449, 19.93], [-0.07, 3.564, 20.259], [-4.085, 0.088, 20.259], [-0.642, 5.628, 20.74], [-4.651, 2.151, 20.745], [-1.238, 0.787, 21.045], [-5.246, 4.264, 21.049], [-1.834, 2.898, 21.344], [-5.85, 6.374, 21.338], [-2.402, 4.962, 21.831], [-6.416, 1.484, 21.826], [-6.92, 3.603, 22.147], [-2.907, 0.126, 22.159], [-3.534, 2.186, 22.603], [-7.554, 5.659, 22.592], [-0.064, 0.719, 22.978], [-4.071, 4.2, 22.992], [-1.318, 5.016, 23.756], [-5.324, 1.536, 23.745], [-1.87, 0.068, 24.149], [-5.88, 3.54, 24.123], [-2.474, 2.132, 24.574], [-6.504, 5.593, 24.576], [-7.023, 0.759, 24.901], [-2.976, 4.256, 24.931]]}, "structure_relaxed_in_r2scan": {"lattice_angstrom": [[0.0, 6.951, 0.0], [-8.027, 0.0, 0.0], [2.671, 1.052, 41.101]], "species": ["Nb", "Nb", "C", "C", "Nb", "Nb", "C", "C", "Nb", "Nb", "C", "C", "Nb", "Nb", "Nb", "Nb", "Ge", "Nb", "Ge", "Ge", "Ge", "Ge", "Ge", "Ge", "Ge", "Ge", "Ge", "Ge", "Ge", "Ge", "Ge", "Ge", "Ge", "Ge", "Ge", "Ge", "Ge", "Ge", "Ge", "Ge", "Ge", "Ge", "Ge", "Ge", "Ge", "Ge", "Ge", "Ge", "Ge", "Ge", "Ge", "Ge", "Ge", "Ge", "Ge", "Ge", "Ge", "Ge", "Ge", "Ge", "Ge", "Ge", "Ge", "Ge", "Ge", "Ge", "Ge", "Ge", "Ge", "Ge", "Ge", "Ge", "Ge", "Ge", "Ge", "Ge", "Ge", "Ge", "Ge", "Nb", "Nb", "Nb", "Nb", "Nb", "Nb", "C", "C", "Nb", "Nb", "C", "C", "Nb", "Nb", "C", "C", "Nb", "Nb", "C", "C", "Nb", "Nb", "C", "C", "Nb", "Nb", "Nb", "Nb", "C", "C", "Nb", "Nb", "C", "C", "Nb", "Nb", "C", "C", "Nb", "Nb", "C", "C", "Nb", "Nb", "C", "C", "Nb", "Nb", "Nb", "Nb", "C", "C", "Nb", "Nb", "C", "C"], "cartesian_positions_angstrom": [[-2.222, 1.744, -15.779], [-6.192, 5.232, -15.694], [-6.792, 0.38, -15.445], [-2.802, 3.852, -15.45], [-7.414, 2.483, -15.115], [-3.404, 5.954, -15.104], [-7.993, 4.549, -14.699], [-3.962, 1.092, -14.598], [-0.507, 6.645, -14.454], [-4.492, 3.19, -14.381], [-1.081, 1.758, -13.969], [-5.15, 5.257, -13.815], [-1.657, 3.774, -13.582], [-5.678, 0.398, -13.532], [-2.683, 1.045, -12.863], [-6.981, 4.708, -12.769], [-7.488, 2.201, -12.279], [-4.012, 5.288, -12.051], [-1.452, 5.839, -11.971], [-2.863, 3.083, -11.128], [-7.392, 6.875, -11.135], [-4.582, 1.029, -11.005], [-5.547, 3.48, -10.774], [-2.062, 3.443, -8.732], [-4.045, 0.011, -8.711], [-7.941, 0.066, -8.646], [-6.018, 3.499, -8.414], [-2.013, 1.152, -7.843], [-0.056, 4.66, -7.845], [-3.991, 4.648, -7.767], [-5.97, 1.16, -7.718], [-6.02, 1.158, -5.325], [0.0, 4.634, -5.325], [-2.007, 1.158, -5.325], [-4.013, 4.634, -5.325], [-4.013, 2.317, -4.506], [-6.02, 5.793, -4.506], [0.0, 2.317, -4.506], [-2.007, 5.793, -4.506], [-4.013, 2.317, -2.048], [-6.02, 5.793, -2.048], [0.0, 2.317, -2.048], [-2.007, 5.793, -2.048], [-2.007, 3.476, -1.229], [-4.013, 6.951, -1.229], [-6.02, 3.476, -1.229], [0.0, 6.951, -1.229], [-2.007, 3.476, 1.229], [-4.013, 6.951, 1.229], [-6.02, 3.476, 1.229], [0.0, 6.951, 1.229], [0.0, 4.634, 2.048], [-2.007, 1.158, 2.048], [-4.013, 4.634, 2.048], [-6.02, 1.158, 2.048], [0.0, 4.634, 4.506], [-2.007, 1.158, 4.506], [-4.013, 4.634, 4.506], [-6.02, 1.158, 4.506], [-6.02, 5.793, 5.325], [0.0, 2.317, 5.325], [-2.007, 5.793, 5.325], [-4.013, 2.317, 5.325], [-2.061, 5.851, 7.745], [-7.949, 2.313, 7.754], [-3.996, 2.361, 7.809], [-6.106, 5.827, 7.865], [-1.911, 3.522, 8.438], [-4.064, 0.038, 8.62], [-5.987, 3.495, 8.722], [-0.143, 0.041, 8.694], [-1.234, 3.48, 10.752], [-4.35, 6.894, 11.071], [-5.595, 3.397, 11.201], [-0.949, 0.463, 11.035], [-3.265, 4.132, 11.91], [-6.698, 0.901, 11.983], [-7.97, 4.885, 12.736], [-3.656, 1.524, 12.882], [-1.052, 2.22, 13.032], [-5.324, 5.528, 13.056], [-2.24, 6.295, 13.652], [-6.288, 2.879, 13.791], [-7.476, 0.118, 14.54], [-3.478, 3.563, 14.592], [-3.999, 5.645, 14.788], [0.031, 2.182, 14.904], [-0.608, 4.259, 15.355], [-4.609, 0.772, 15.369], [-1.165, 6.358, 15.579], [-5.166, 2.874, 15.661], [-1.716, 1.474, 16.077], [-5.736, 4.952, 16.087], [-6.341, 0.104, 16.399], [-2.324, 3.589, 16.411], [-2.922, 5.692, 16.668], [-6.927, 2.205, 16.725], [-3.487, 0.799, 17.182], [-7.5, 4.279, 17.187], [0.015, 6.394, 17.514], [-3.988, 2.921, 17.539], [-4.62, 4.975, 17.95], [-0.618, 1.497, 17.952], [-1.146, 3.5, 18.347], [-5.162, 0.022, 18.343], [-2.399, 0.833, 19.09], [-6.409, 4.318, 19.101], [-2.929, 2.854, 19.493], [-6.952, 6.331, 19.48], [-3.579, 4.908, 19.946], [-7.596, 1.432, 19.942], [-0.062, 3.54, 20.254], [-4.07, 0.062, 20.257], [-0.614, 5.598, 20.732], [-4.622, 2.12, 20.732], [-1.225, 0.769, 21.034], [-5.235, 4.244, 21.032], [-1.841, 2.893, 21.339], [-5.848, 6.368, 21.337], [-2.392, 4.954, 21.817], [-6.403, 1.473, 21.809], [-6.894, 3.579, 22.112], [-2.881, 0.108, 22.126], [-3.519, 2.165, 22.592], [-7.546, 5.635, 22.574], [-0.048, 0.697, 22.971], [-4.062, 4.179, 22.98], [-1.303, 4.994, 23.732], [-5.304, 1.515, 23.708], [-1.839, 0.041, 24.126], [-5.851, 3.513, 24.098], [-2.462, 2.097, 24.57], [-6.488, 5.567, 24.531], [-6.993, 0.716, 24.865], [-2.959, 4.219, 24.903]]}}], "notes_on_the_results": {"notes": ["at electron barriers under 0.28 eV the Fermi level is inside r²SCAN's own conduction band, whose electrons may hold the barrier up", "at hole barriers under 0.02 eV the Fermi level is inside r²SCAN's own valence band, whose holes may hold the barrier up", "the search could add or remove atoms at the chemical potentials given, as if from a reservoir, and the interface energy includes what that gained; had the two crystals been their only source, with pure elements left over, the same cells would give 1.58 J/m², or less if those elements reacted in turn"]}, "run_times": ["structure search with the learned potential PET-MAD, 6 runs (126 to 231 atoms): 574 to 1,169 s each on 16 vCPUs (AMD EPYC, Intel Xeon).", "r²SCAN relaxation in our DFT code, 2 runs (230 to 231 atoms): 571 to 719 s each on 60 vCPUs (AMD EPYC, Intel Xeon).", "r²SCAN single point in our DFT code (230 atoms): 1,652 s on 60 vCPUs (Intel Xeon).", "r²SCAN single point in our DFT code (231 atoms): 246 s on 60 vCPUs (AMD EPYC).", "r²SCAN relaxation in our DFT code (135 atoms): 360 s on 16 vCPUs (Intel Xeon).", "r²SCAN single point in our DFT code (135 atoms): 230 s on 16 vCPUs (Intel Xeon)."]}